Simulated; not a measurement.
{"formula": "BaYCuCoO5", "space_group": "P4/nmm", "property": "magnetic ground state among collinear orders", "method": {"name": "r²SCAN+U (U = 3 eV on Cu and 2.3 eV on Co)", "program": "dft", "known_error": "On oxides and halides with a U in our tests, it told rightly whether a magnet has a net moment or is an antiferromagnet in 158 of 184, missed measured ordered moments by 0.3 μB on average, and gave an order to 10 of 11 that really have none. Its competing phases and elements may have used any of our builds. Put on one zero, their energies agreed within 0.13 meV per atom in nine of ten, but about one magnetic run in fifty ended in another state."}, "notes": ["The moments are spins alone, and a site's is that within a sphere whose radius is about 0.4 of its atom's shortest bond.", "A label such as O1 counts that element's sites, in the structure's order.", "In our tests on ten oxides and oxychlorides of divalent Cu, the gap in r²SCAN with a U missed measured ones by 0.4 eV on average, and was from 1.0 too narrow to 0.4 too wide.", "Where Cu is beyond divalent, the gap and the moments can be false: r²SCAN with a U gave both to LaCuO₃, whose films are paramagnetic metals (Wang et al., arXiv:2504.07369, 2025)."], "caution": "Some of these results are doubtful; see the notes after them.", "values": {"magnetic_order": "antiferromagnetic", "kind_of_order_is_decided_in_this_method": true, "net_moment_μB_per_formula_unit": 0.0, "site_moments_μB": {"Cu": [0.6, -0.6], "Co": [2.71, -2.71], "O1": [0.3, -0.3], "O2": [0.03, -0.03]}, "list_of_orders": [{"order": "the ground state's order (spins opposed in all of the Co–Cu pairs at 3.53 Å, all at 3.90 Å, none at 4.02 Å and none of the Cu–Cu pairs at 5.50 Å)", "energy_meV_per_magnetic_atom": -188}, {"order": "spins opposed in none of the Co–Cu pairs at 3.53 Å, all at 3.90 Å, none at 4.02 Å and none of the Cu–Cu pairs at 5.50 Å", "energy_meV_per_magnetic_atom": -185}, {"order": "spins opposed in none of the Co–Cu pairs at 3.53 Å, all at 3.90 Å, all at 4.02 Å and none of the Cu–Cu pairs at 5.50 Å", "energy_meV_per_magnetic_atom": -171}, {"order": "Co opposed to Cu (spins opposed in all of the Co–Cu pairs at 3.53 Å, all at 3.90 Å, all at 4.02 Å and none of the Cu–Cu pairs at 5.50 Å)", "energy_meV_per_magnetic_atom": -169}, {"order": "parallel spins (0.7 μB on Cu)", "energy_meV_per_magnetic_atom": 0}]}, "structure": {"origin_choice": 2, "cell": {"a": 5.487, "c": 7.543}, "sites": [["Ba", "2a", 0.75, 0.25, 0], ["Y", "2b", 0.75, 0.25, 0.5], ["Cu", "2c", 0.25, 0.25, 0.286], ["Co", "2c", 0.25, 0.25, 0.7497], ["O", "2c", 0.25, 0.25, 0.9868], ["O", "8j", 0.0022, 0.0022, 0.6865]], "relaxed_in": "r²SCAN+U (U = 3 eV on Cu and 2.3 eV on Co)", "starting_structure": "a calculated one from the Alexandria database"}, "ground_state": {"method": "r²SCAN+U", "program": "dft", "energy_above_hull_meV_per_atom": 5}, "notes_on_the_results": {"notes": ["By their coarse meshes of k-points, the list's energies can be several meV off.", "Spins are opposed in all of the Co–Cu pairs at 3.50 Å and in all at 3.89 Å. The pairs that O bridges at over 140° are Co–O–Cu at 3.89 Å (160°), all opposed; and Co–O–Cu at 4.05 Å (180°), all parallel.", "This is the lowest state found from 19 collinear starts. The list's distances and energies, per Cu or Co atom, are from rougher runs with fewer k-points, on the structure relaxed from parallel spins. With the two compared states relaxed and with the full k-points, this state lies 193 meV per Cu or Co atom below parallel spins. The list leaves out further states, from −116 up. In the list, the state at 0 is a metal.", "The electrons with a U may settle in several states, and this is the lowest that a search found in this cell. A run that starts from free atoms' orbitals, with high parallel spins, ends instead in a metal. That lies 12 meV per atom above the lowest state that a search of the orbitals finds, with both on a starting guess that a learned potential had relaxed and DFT hadn't."]}}